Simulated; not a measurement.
{"step": "H2* → 2 H*", "covered_by": "CH2CHCHCH2*, 2 in the cell, or 2.0 a nm²", "face": "Ru(0001)", "about": "Part of a network of reactions for the thermal atomic layer deposition of Ru on itself. The slab was cut from the crystal at rev-vdW-DF2's lattice (a = 2.711, c = 4.276 Å), and is 6.4 Å thick, with its lowest 50% of atoms held. In rev-vdW-DF2's tests of this slab with Cl, CO and an adatom, a finer k-mesh than the energies' moved an energy of adsorption by up to 0.01 eV (0.5%), a wider cell (where the site was the same) by 0.01 eV (0.6%), and more held layers by 0.07 eV (3.3%), where the percentages are of those energies' mean size.", "method": "Plane-wave PAW DFT in our DFT code. rev-vdW-DF2 made the structures and vibrations, from starts that learned potentials proposed, and r²SCAN+rVV10, optB88-vdW and RPBE are single points on those structures. optB88-vdW is close kin to rev-vdW-DF2, so their agreement shows little. RPBE has no dispersion, so it binds large fragments too weakly, to the slab and to each other. A star marks what is adsorbed. Energies are electronic, with no zero-point energy unless they say so. PET-MAD ran with D3 dispersion. The slab is Ru64, with its lowest 32 atoms held, in a cell of 1.02 nm² by 22.5 Å, with a dipole correction. Its k-mesh is 2×2 shifted for structures and 3×3 shifted for energies, which are extrapolated from a Gaussian smearing of 0.2 eV. Each energy had a search for lower electronic states. rev-vdW-DF2's also tested for a magnet, and the other methods have spin only where it found one. In a bond or a structure the slab's atoms are marked (s) and the layer's (l), and z is from the slab's highest atom under the layer alone. Atoms count as bonded within 1.22 times the sum of their covalent radii plus 0.1 Å, and hollows of different stacking aren't told apart. Wavenumbers are with the slab held still, so by the reduced mass the stretch of a bond to one of its atoms is too low, by up to about half where that atom is much the lighter. The layer is held still too, so the stretch of a heavy atom's bond to one of its light atoms can be several times too low. The layer's copies are spectators, and whatever the equation names is added to them. Every structure has that same count, which stay whole on the slab but are arranged anew, and its energy is taken against the layer alone, as its own search arranged it, which needn't be the lowest way. What is added can squeeze the spectators into the rest of a small cell, which can cost more than on a wide face at this coverage. Only a metal atom that is added, bare or in a complex, may bond to spectators, and not if one of its ligands is their like. Any other bond to one counts as another species, and so as another step. Whether such a layer would form, or last at a process's temperature, isn't tested here. Each reactant and product is at its lowest found, in a cell of its own with the whole layer. But H2* was sought by landing the free molecule, so a lower form may lie behind a barrier. A path may pass through such a form, and the values still count from the given one.", "the_layer_alone_in_rev-vdW-DF2": {"copies_by_their_bonds": {"C to 1 Ru (×2); C to 2 Ru; C to 3 Ru": 2}}, "search": "The learned potential PET-MAD began 18 scans and 40 guesses with the bonds half made, tried tops in 64 further arrangements of the spectators, and refined the lowest. DFT tried 4 of its lowest paths, and a lower one may exist. Moves between sites, of the spectators too, are taken to be faster than the step.", "known_errors": ["Against 15 barriers of small molecules on Ru, Rh, Ir and NiAl, derived from measurements (three are those of functionals that match molecular beams, one of them RPBE), the mean absolute error was 0.41 eV (46% of the mean size) in rev-vdW-DF2, 0.50 (55%) in r²SCAN+rVV10, 0.35 (39%) in optB88-vdW and 0.16 (18%) in RPBE. On average rev-vdW-DF2 put the 7 from the gas 0.56 eV (77%) too low, the 5 splittings on the surface 0.29 eV (31%) too low and the 3 recombinations 0.28 eV (22%) too high. In rev-vdW-DF2, 29 differences between them of over 0.2 eV (0.87 on average) were 58% off, and 86% had the right sign. So rev-vdW-DF2 missed our pass mark (0.2 eV and 25%, with differences under 50% off and 85% right in sign). RPBE met it. Trends between faces are barely tested. No measured case had a halogen, a precursor or a large ligand, or was on Mo or a silicide.", "That check is of clean faces. Among spectators only two values were checked, water's binding among O on Ru and CO's barrier to burning among O on Rh (with 0.44 of a layer, against the measured 0.5), and the mean absolute error was 0.18 eV (20% of the mean size) in rev-vdW-DF2, 0.33 (37%) in r²SCAN+rVV10, 0.18 (21%) in optB88-vdW and 0.27 (30%) in RPBE. These are too few for a pass.", "A lower arrangement may exist. A fragment that is no step's reactant has seldom had such a start.", "Of 161 random states and tops on covered faces, a search twice as long from another seed found one lower by over 0.1 eV for 29 (18%), by 1.12 eV at most, and only a higher one for 25. It found one for 1 of the 2 that had none.", "In 14 random cases with no spin in the narrower cells, VASP's r²SCAN+rVV10 gave the saddles' heights over their two ends within 0.008 eV of this program's on average (1.0% of their mean size), and 0.04 eV at worst."], "outcome": "The top is a saddle that was converged on DFT's forces, with a negative curvature along its mode. DFT relaxations from its two sides gave the structures before and after it. Those could stop at 0.05 eV/Å, so either may be a shelf and no true minimum.", "top_above_the_reactants_eV": {"covered": {"rev-vdW-DF2": 0.04, "r²SCAN+rVV10": 0.02, "optB88-vdW": 0.05, "RPBE": 0.0, "range": "0.05 eV, of values near zero (0.03 eV without RPBE)"}, "clean": {"rev-vdW-DF2": 0.04, "r²SCAN+rVV10": 0.02, "optB88-vdW": 0.05, "RPBE": 0.04}}, "top_above_the_free_molecule_eV": {"covered": {"rev-vdW-DF2": -0.37, "r²SCAN+rVV10": -0.51, "optB88-vdW": -0.32, "RPBE": -0.17, "range": "0.34 eV, 99% of their mean size (0.19 eV without RPBE)", "signs": "agree"}, "clean": {"rev-vdW-DF2": -0.49, "r²SCAN+rVV10": -0.67, "optB88-vdW": -0.39, "RPBE": -0.25}}, "top_above_the_products_eV": {"covered": {"rev-vdW-DF2": 0.76, "r²SCAN+rVV10": 0.8, "optB88-vdW": 0.72, "RPBE": 0.68, "range": "0.12 eV, 16% of their mean size (0.08 eV without RPBE)"}, "clean": {"rev-vdW-DF2": 0.75, "r²SCAN+rVV10": 0.79, "optB88-vdW": 0.72, "RPBE": 0.7}}, "reaction_energy_eV": {"covered": {"rev-vdW-DF2": -0.72, "r²SCAN+rVV10": -0.78, "optB88-vdW": -0.67, "RPBE": -0.68, "range": "0.11 eV, 15% of their mean size (0.11 eV without RPBE)", "signs": "agree"}, "clean": {"rev-vdW-DF2": -0.71, "r²SCAN+rVV10": -0.77, "optB88-vdW": -0.67, "RPBE": -0.66}}, "rise_of_the_top_from_the_clean_face_eV": {"rev-vdW-DF2": 0.12, "r²SCAN+rVV10": 0.16, "optB88-vdW": 0.07, "RPBE": 0.08, "range": "0.09 eV, 84% of their mean size (0.09 eV without RPBE)", "signs": "agree"}, "entrance": "PET-MAD pressed the molecule through the layer onto the slab and lifted it off in several ways, and DFT relaxed only the highest point of the lowest one or two, with the height of its centre held and springs that keep its bonds from stretching far, which can raise it. A point whose layer then moved by over 0.8 Å is passed over, so the easiest way in may be lower. It lay 3.3 Å from the slab, and at -0.03 eV against the free molecule in rev-vdW-DF2. So no clear barrier over the gas was seen, but the potential may hide one further in.", "rates": {"about": "By transition-state theory, at kT/h over the highest in free energy of the top and the two sides, with no tunnelling, diffusion or count of equivalent paths. Where two fragments meet, a constant is per site, and is to be multiplied by both coverages. The adsorbate's atoms vibrate harmonically on a rigid slab, with imaginary modes and those under 50 cm⁻¹ raised to that, which understates the entropy of what is loosely bound. They leave out the layer's own vibrations and the entropy of its arrangements.", "°C": [200, 300, 400], "forward": "In every method its free energy only falls, so it's at the theory's ceiling of kT/h, about 1e13 per s.", "backward": {"rev-vdW-DF2_zero_point_change_to_the_top_eV": -0.06, "rev-vdW-DF2_prefactor_over_the_top_at_300_°C_per_s": "7.4e+13", "log10_rate_constant_per_s": {"rev-vdW-DF2": [6.0, 7.5, 8.6], "r²SCAN+rVV10": [5.4, 7.0, 8.2], "optB88-vdW": [6.6, 8.0, 9.0], "RPBE": [6.4, 7.9, 8.9], "range": [1.2, 1.0, 0.8], "range_without_RPBE": [1.2, 1.0, 0.8]}}, "from_the_gas": {"about": "Of an ideal gas that is trapped at every collision, and then either leaves or takes this step, on 15 sites a nm². It assumes a free way to where the path begins, which may be a ready hole in the layer, so the real chance may be orders of magnitude lower.", "collisions_per_site_and_s_at_10_Pa": [57000.0, 52000.0, 48000.0], "log10_chance_per_collision_if_the_way_in_is_free": {"rev-vdW-DF2": [0.0, 0.0, 0.0], "r²SCAN+rVV10": [0.0, 0.0, 0.0], "optB88-vdW": [0.0, 0.0, 0.0], "RPBE": [-0.2, -0.2, -0.3], "range": [0.2, 0.2, 0.3], "range_without_RPBE": [0.0, 0.0, 0.0]}}}, "in_rev-vdW-DF2": {"apart": {"H2*": "H to 1 Ru (×2)", "H*": "H to 3 Ru"}, "along_the_path": {"before": {"eV_against_the_top_on_the_structures_mesh": -0.01, "parting_H1–H2_Å": 0.95, "bonded": "H to 1 Ru (×2)"}, "top": {"eV_against_the_top_on_the_structures_mesh": 0.0, "parting_H1–H2_Å": 1.11, "bonded": "H to 1 Ru (×2)"}, "after": {"eV_against_the_top_on_the_structures_mesh": -0.76, "parting_H1–H2_Å": 2.75, "bonded": "H to 3 Ru (×2)"}}, "at_the_top": {"bonds_to_the_slab_Å": {"H1–Ru(s)": [1.67], "H2–Ru(s)": [1.67]}, "bader_charge_e": -0.15, "bader_charges_e": {"H1": -0.07, "H2": -0.08}, "work_function_eV": {"the_layer_alone": 3.98, "with_it": 3.88}, "wavenumbers_cm-1": "663i 176 206 308 1816 1874", "to_the_nearest_spectators_Å": ["H2–H(l) 3.10", "H2–H(l) 3.69"], "structure_Å": "H1 0.00 0.00 1.60; H2 0.54 -0.97 1.64; Ru(s) 0.27 -0.55 0.04; H(l) 3.58 -0.87 2.21; H(l) 0.32 -4.50 2.68"}}, "doubts": ["Some of these results are doubtful; see the notes after them."], "notes_on_the_results": {"doubts": ["In rev-vdW-DF2 1 of 6 starts of H2* didn't stay as they were. The lowest of those became 2 H*, 0.06 eV above the given state, which may be short-lived.", "On PET-MAD 9 of 40 starts of H2* on the clean face broke up, so it may split as it lands. Its state is only the lowest that stayed whole."]}, "run_times": ["a search for a fragment's layers with the learned potential PET-MAD (124 atoms): 1,649 s on 16 vCPUs (AMD EPYC).", "anneals by molecular dynamics, and relaxations with a learned potential, and not DFT (84 atoms): 85 s on one shared H100.", "relaxations with a learned potential, and not DFT (84 atoms): 1 s on one shared H100.", "rev-vdW-DF2 relaxation of a slab in our DFT code, 4 runs (84 atoms): 66 to 121 s each on 16 vCPUs (AMD EPYC).", "rev-vdW-DF2 single point on a slab in our DFT code, with a search for lower electronic states, 4 runs (84 to 86 atoms): 41 to 842 s each on 16 vCPUs (AMD EPYC, Intel Xeon).", "a search for a fragment's poses with the learned potential PET-MAD (66 atoms): 158 s on 16 vCPUs (AMD EPYC).", "a search for a step's saddles with the learned potential PET-MAD, 2 runs (66 to 86 atoms): 365 to 803 s each on 16 vCPUs (AMD EPYC).", "a search for a fragment's poses among spectators with the learned potential PET-MAD (86 atoms): 323 s on 16 vCPUs (AMD EPYC).", "rev-vdW-DF2 search for a saddle and its ends in our DFT code, with the learned potential PET-MAD choosing the steps (86 atoms): 2,615 s on 16 vCPUs (Intel Xeon).", "r²SCAN+rVV10 single point on a slab in our DFT code, with a search for lower electronic states, 2 runs (84 to 86 atoms): 139 to 284 s each on 16 vCPUs (AMD EPYC, Intel Xeon).", "optB88-vdW single point on a slab in our DFT code, with a search for lower electronic states, 2 runs (84 to 86 atoms): 73 to 76 s each on 16 vCPUs (AMD EPYC).", "RPBE single point on a slab in our DFT code, with a search for lower electronic states, 2 runs (84 to 86 atoms): 71 to 73 s each on 16 vCPUs (Intel Xeon).", "rev-vdW-DF2 force constants of an adsorbate by finite differences in our DFT code (86 atoms): 128 s on 16 vCPUs (AMD EPYC)."]}